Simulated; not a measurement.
{"fragment": "CF3C(O)CC(O)CFO", "formula": "C5O3F4", "face": "Cu(111)", "about": "Part of a network of reactions for the thermal atomic layer deposition of Cu on itself. The slab was cut from the crystal at rev-vdW-DF2's lattice (a = 3.608 Å), and is 6.2 Å thick, with its lowest 50% of atoms held. In rev-vdW-DF2's tests of this slab with Cl, CO and an adatom, a finer k-mesh than the energies' moved an energy of adsorption by up to 0.02 eV (1.4%), a wider cell (where the site was the same) by 0.03 eV (2.2%), and more held layers by 0.04 eV (3.0%), where the percentages are of those energies' mean size.", "method": "Plane-wave PAW DFT. rev-vdW-DF2 made the structures and vibrations, from starts that learned potentials proposed, and r²SCAN+rVV10, optB88-vdW and RPBE are single points on those structures. optB88-vdW is close kin to rev-vdW-DF2, so their agreement shows little, and RPBE has no dispersion, so it binds large fragments too weakly. A star marks what is adsorbed. Each fragment is alone in its cell on a clean face, where a film that grows is crowded and rough. Energies are electronic, with no zero-point energy unless they say so. The slab is Cu100, with its lowest 50 atoms held, in a cell of 1.41 nm² by 25 Å, with a dipole correction. Its k-mesh is 2×2 shifted for structures and 3×3 shifted for energies, which are extrapolated from a Gaussian smearing of 0.2 eV. Each energy had a search for lower electronic states. rev-vdW-DF2's also tested for a magnet, and the other methods have spin only where it found one. Free molecules and solids were relaxed in rev-vdW-DF2 too, in cells and meshes of their own, and each method has one cutoff for them and the slab. Atoms count as bonded within 1.22 times the sum of their covalent radii plus 0.1 Å, and hollows of different stacking aren't told apart. Wavenumbers are with the slab held still, so by the reduced mass the stretch of a bond to one of its atoms is too low, by up to about half where that atom is much the lighter.", "search": "The learned potential PET-MAD relaxed 112 starts, which were made by docking it at random sites. It then tried 96 changes to the lowest. Another learned potential relaxed 144 more starts. DFT relaxed 4 of the proposed structures.", "known_errors": ["Against 9 binding energies of H, O and small molecules on Ru, Rh and Ir, derived from measurements, the mean absolute error was 0.33 eV (29% of the mean size) in rev-vdW-DF2, 0.49 (43%) in r²SCAN+rVV10, 0.33 (29%) in optB88-vdW and 0.29 (25%) in RPBE. In rev-vdW-DF2, all of them were too strong. RPBE's error is mostly that of NH₃ and two alkanes, which it binds too weakly or not at all. In rev-vdW-DF2, 7 differences between them of over 0.2 eV (0.61 on average) were 25% off, and 100% had the right sign. So rev-vdW-DF2 missed our pass mark (0.2 eV and 25%, with differences under 50% off and 85% right in sign). Trends between faces are barely tested. No measured case had a halogen, a precursor or a large ligand, or was on Mo or a compound.", "A random 75 early fragments were searched again, about three times as hard and from another seed. In rev-vdW-DF2 that found a state over 0.1 eV lower (3% of a mean formation energy) in 6 of them, by at most 0.8 eV. The larger ones among them had had about 50 to 65 starts on PET-MAD, where later ones have 112."], "first_starts_that_became_something_else_on_PET-MAD": {"cyclo[C(CF3)CC(O)CF(O)O]*": 1, "cyclo[C(C(CF3)(O))C(O)C(O)]* + F*": 1}, "formation_energy_eV": {"reaction": "3 H2O(g) + 5 CH4(g) + 4 HF(g) → CF3C(O)CC(O)CFO* + 15 H2(g)", "rev-vdW-DF2": 9.98, "r²SCAN+rVV10": 10.46, "optB88-vdW": 9.6, "RPBE": 12.71, "range": "3.11 eV, 29% of their mean size (0.86 eV without RPBE)", "signs": "agree"}, "in_rev-vdW-DF2": {"bonded": "O to 2 Cu; C to 2 Cu; O to 1 Cu", "bonds_to_the_slab_Å": {"O5–Cu(s)": [2.03, 2.14], "C6–Cu(s)": [2.06, 2.12], "O8–Cu(s)": [2.03]}, "own_bonds_Å": {"O1–C2": 1.2, "C2–F3": 1.36, "C2–C4": 1.5, "C4–O5": 1.32, "C4–C6": 1.4, "C6–C7": 1.43, "C7–O8": 1.26, "C7–C9": 1.55, "C9–F10": 1.34, "C9–F11": 1.35, "C9–F12": 1.36}, "bader_charge_e": -1.19, "bader_charges_e": {"O1": -1.09, "C2": 1.57, "F3": -0.61, "C4": 0.67, "O5": -1.1, "C6": -0.31, "C7": 0.87, "O8": -1.09, "C9": 1.78, "F10": -0.62, "F11": -0.63, "F12": -0.62}, "work_function_eV": {"clean": 5.04, "with_it": 5.67}, "d_band_centre_of_the_bonded_atoms_when_clean_eV": -2.45, "largest_move_of_a_slab_atom_Å": 0.16, "wavenumbers_cm-1": "25 35 49 52 71 91 108 133 138 155 185 248 296 323 396 423 444 484 489 556 568 618 681 707 727 759 851 1049 1063 1125 1141 1206 1259 1435 1476 1768", "poses_and_their_eV_above_it_on_the_structures_mesh": [["O to 1 Cu (×2); C to 2 Cu", -0.01], ["O to 2 Cu; C to 2 Cu; O to 1 Cu", 0.0], ["O to 2 Cu; C to 2 Cu; O to 1 Cu", 0.04]], "structure_Å": "O1 0.00 0.00 3.91; C2 -0.02 1.03 3.31; F3 0.85 2.03 3.59; C4 -0.95 1.40 2.18; O5 -0.78 2.58 1.63; C6 -1.86 0.44 1.73; C7 -2.24 -0.71 2.49; O8 -2.25 -1.88 2.04; C9 -2.95 -0.54 3.85; F10 -2.54 -1.46 4.74; F11 -2.79 0.68 4.39; F12 -4.28 -0.72 3.65; Cu(s) -1.95 2.78 -0.02; Cu(s) 0.67 2.66 0.05; Cu(s) -3.14 0.51 0.13; Cu(s) -0.61 0.30 0.02; Cu(s) -1.88 -1.92 0.04"}, "run_times": ["a search for a fragment's poses with the learned potential PET-MAD (112 atoms): 1,021 s on 16 vCPUs (AMD EPYC).", "relaxations with a learned potential, and not DFT (112 atoms): 45 s on one shared H100.", "rev-vdW-DF2 relaxation of a slab, 5 runs (100 to 112 atoms): 52 to 779 s each on 16 vCPUs (AMD EPYC, Intel Xeon).", "rev-vdW-DF2 single point on a slab, with a search for lower electronic states, 4 runs (100 to 112 atoms): 39 to 812 s each on 16 vCPUs (AMD EPYC, Intel Xeon).", "r²SCAN+rVV10 single point on a slab, with a search for lower electronic states, 2 runs (100 to 112 atoms): 264 to 770 s each on 16 vCPUs (AMD EPYC, Intel Xeon).", "optB88-vdW single point on a slab, with a search for lower electronic states, 2 runs (100 to 112 atoms): 178 to 194 s each on 16 vCPUs (Intel Xeon).", "RPBE single point on a slab, with a search for lower electronic states, 2 runs (100 to 112 atoms): 118 to 172 s each on 16 vCPUs (Intel Xeon).", "rev-vdW-DF2 force constants of an adsorbate by finite differences in the DFT code, 2 runs (112 atoms): 1,232 to 2,234 s each on 16 vCPUs (AMD EPYC, Intel Xeon)."]}